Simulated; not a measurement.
{"formula": "SnB4O7", "space_group": "Pmn2_1", "property": "surface energy and band edges", "of": {"face": "(0 1 0)", "termination": "Sn (out of SnB2), with 2 O at 1.33 Å, 2 B (out of SnB2) at 1.54 Å and O at 1.79 Å beneath it as cut"}, "method": {"name": "r²SCAN on a slab, with HSE06 for the band edges that are marked so", "program": "dft", "known_error": "In our tests on ten faces, ionisation energies were on average 0.4 eV off in HSE06 and 0.8 in r²SCAN, and up to 1.1 and 1.7 too low (MgO), and seven faces' affinities 0.3 and 0.4 eV off on average, and up to 0.9 and 1.2; the surface energy is untested."}, "notes": ["The band edges are the crystal's own, and leave out the face's states in the gap.", "The cut isn't flat, but goes round some atoms.", "The cut breaks 8.7 B–O (1.53 Å) and 8.7 Sn–O (2.35 Å) bonds per nm², for the two new faces together.", "The slab is bare and stoichiometric. A learned potential (PET-OMat) chose its cut and starting positions, from which r²SCAN relaxed it, with its middle held. A reconstruction may have been missed.", "The values leave out spin–orbit coupling.", "The remaining notes are on the crystal's structure and ground state.", "The measured crystal that matches it was made under high pressure, and may be only metastable at normal pressure.", "The gap in r²SCAN is typically 20 to 30% too narrow, by our tests."], "caution": "Some of these results are doubtful; see the notes after them.", "structure": {"cell": {"a": 10.872, "b": 4.451, "c": 4.237}, "sites": [["Sn", "2a", 0, 0.1705, 0], ["B", "4b", 0.1227, 0.6721, 0.445], ["B", "4b", 0.2489, 0.8238, 0.9143], ["O", "2a", 0, 0.768, 0.3361], ["O", "4b", 0.1382, 0.7273, 0.7744], ["O", "4b", 0.143, 0.3591, 0.3645], ["O", "4b", 0.2189, 0.8713, 0.2684]], "relaxed_in": "r²SCAN", "starting_structure": "a measured one from the Crystallography Open Database", "slab": {"atoms": 120, "thickness_A": 22.3, "surface_cell": {"a": 4.24, "b": 10.87, "gamma": 90.0}}}, "values": {"surface_energy_J_per_m2": 0.51, "ionisation_energy_eV": 5.22, "electron_affinity_eV": 1.16, "ionisation_energy_hse06_eV": 5.64, "electron_affinity_hse06_eV": 0.85, "gap_at_face_eV": 2.77, "empty_surface_states_below_conduction_bottom_eV": 1.29, "tensile_surface_stress_averaged_over_directions_N_per_m": -1.4, "outer_atoms_move_out_from_slab_middle_A": {"Sn": -0.35}}, "ground_state": {"method": "r²SCAN", "program": "dft", "energy_above_hull_meV_per_atom": 0, "magnetic_order": "none"}, "notes_on_the_results": {"notes": ["The surface energy isn't converged with thickness: a thinner slab gives 0.58 J/m².", "The surface stress isn't converged with thickness: a thinner slab gives -0.8 N/m."]}, "run_times": {"this_property": ["The learned potential PET-OMat, first guess at the structure, which DFT may not use (24 atoms): 10 s on 4 vCPUs (Intel Xeon).", "The learned potential PET-OMat, screening and relaxations of candidate slabs, 3 runs (at most 128 atoms): from 2.2 min (1 face) to 12 min (13 faces) on 16 vCPUs, summing to 17 min.", "r²SCAN relaxation in a fixed cell, 8 runs (cell with vacuum): from 13 s (24 atoms, 16 k-points, 7 steps) to 1.8 min (120 atoms, 8 k-points, 7 steps) on 16 vCPUs (AMD EPYC), summing to 6.1 min.", "r²SCAN single point, 10 runs: from 11 s (48 atoms, 45 k-points) to 61 s (48 atoms, 25 k-points, cell with vacuum) on 16 vCPUs, summing to 5.6 min.", "r²SCAN single point, 7 runs: from 11 s (24 atoms, 9 k-points, cell with vacuum) to 42 s (72 atoms, 6 k-points, cell with vacuum) on 4 vCPUs (AMD EPYC), summing to 2.6 min.", "r²SCAN single point with band energies, 4 runs (cell with vacuum): from 60 s (48 atoms, 25 k-points, bands at 56 k-points) to 2.0 min (120 atoms, 10 k-points, bands at 21 k-points) on 16 vCPUs (AMD EPYC), summing to 6.5 min.", "r²SCAN single point with band energies, 2 runs (24 atoms, 36 k-points, bands at 1 k-point): 11 s each on 4 vCPUs (AMD EPYC).", "HSE06 single point with band energies (24 atoms, 36 k-points, bands at 1 k-point): 33 s on 16 vCPUs (AMD EPYC).", "HSE06 single point, 4 runs (cell with vacuum): from 55 s (24 atoms, 9 k-points) to 23 min (72 atoms, 6 k-points) on 16 vCPUs (AMD EPYC), summing to 40 min.", "Together these used 21 vCPU-hours.", "These runs were for 4 cuts of its faces together."]}}